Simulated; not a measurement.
{"formula": "BaCN2", "space_group": "R-3m", "property": "Bader charges", "method": {"name": "r²SCAN, with Bader's analysis of the density", "program": "our DFT code", "known_error": "In our tests on over 100 crystals, our DFT code's and VASP's mean charges of an element differed by 0.01 e in the median, and by about 0.3 e at most, in perchlorates, where our DFT code's match a calculation with all the electrons."}, "notes": ["A Bader charge is not an oxidation state: in a salt it's usually smaller, and in an alloy it also counts how the atoms share the space.", "Our own script averages the atoms' charges, and gives any maximum of the density on a bond between two like atoms of a non-metal or metalloid to those atoms.", "The remaining notes are on the crystal's structure and ground state.", "The gap in r²SCAN is typically 20 to 30% too narrow, by our tests."], "structure": {"cell": {"a": 4.304, "c": 15.31}, "sites": [["Ba", "3a", 0, 0, 0], ["C", "3b", 0, 0, 0.5], ["N", "6c", 0, 0, 0.4195]], "relaxed_in": "r²SCAN", "starting_structure": "a calculated one from the Materials Project"}, "values": {"mean_charges_e": {"Ba": 1.61, "C": 1.66, "N": -1.64}, "mean_basin_volumes_Å3": {"Ba": 27.4, "C": 8.8, "N": 21.8}}, "ground_state": {"method": "r²SCAN", "program": "our DFT code", "energy_above_hull_meV_per_atom": 10, "magnetic_order": "none"}, "notes_on_the_results": {"notes": ["The basins leave out 3% of the cell, where the density is under 0.001 electrons per bohr³.", "The remaining notes are on the crystal's structure and ground state.", "The crystal lies 10 meV per atom above another structure of this formula, one from our own calculations in space group I4/mcm."]}, "run_times": {"this_property": ["Our DFT code, r²SCAN single point with Bader charges (4 atoms, 675 k-points): 4 s on 4 vCPUs (AMD EPYC)."]}}